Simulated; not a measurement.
{"formula": "BaCd2As2", "space_group": "P-3m1", "property": "phonon spectrum", "method": {"name": "harmonic phonons by finite displacements in r²SCAN+rVV10", "program": "The DFT code for the forces and phonopy 4.13 for the interpolation, with our own scripts for the force constants and sums", "known_error": "In our tests of r²SCAN on insulators without moments, the highest optical frequency at Γ, without any longitudinal shift, was typically 1.3% from the measured one (91 crystals) and the entropy at 298 K 1.2% (62), with nine in ten within about 6 and 4%, but one soft polar mode was 30% too low."}, "notes": ["The force constants are from frozen waves at 4 distinct wavevectors, on a superlattice that is at least 9 Å across.", "The LO–TO splitting is from Born charges and ε∞ found by perturbation theory with r²SCAN.", "The optical frequencies at Γ are without the shift of the longitudinal modes.", "On a superlattice under 10 Å across the displacements may be off by 5% or more, since it has few of the long waves on which they rest.", "The sums over the modes are given whether or not the crystal survives to each temperature, and leave out anharmonicity and thermal expansion.", "An instability between the calculated wavevectors could be missed, as could a weak one to a uniform strain.", "The Debye temperature is that of a Debye spectrum with the same mean frequency, and can lie far from the usual one, which rests on the sound waves.", "The dispersion's lines are in the reciprocal axes of the conventional cell, and run from Γ up to the wave that doubles the primitive cell. A point with * is interpolated, which is least sure for the lowest branches, and can make a real mode imaginary. At ζ = 0 the longitudinal modes have their shift for that direction. On a superlattice under 10 Å across, a low mode with * can be off by half or more, as one was in our test of HfVGe."], "caution": "The crystal's structure or ground state is in some doubt; see the notes after the results.", "structure": {"cell": {"a": 4.521, "c": 7.688}, "sites": [["Ba", "1a", 0, 0, 0], ["Cd", "2d", "1/3", "2/3", 0.3708], ["As", "2d", "1/3", "2/3", 0.7367]], "relaxed_in": "r²SCAN+rVV10", "starting_structure": "a calculated one from the Materials Project"}, "values": {"has_imaginary_modes": false, "highest_frequency_cm-1": 194, "optical_frequencies_at_gamma_cm-1": [58, 58, 82, 82, 97, 113, 142, 156, 156, 165, 165, 166], "highest_longitudinal_frequency_at_gamma_cm-1": 194, "frequencies_at_zone_boundary_cm-1": {"A": [33, 33, 48, 48, 67, 85, 85, 92, 101, 158, 158, 164, 164, 178, 179], "L": [50, 54, 73, 74, 80, 84, 89, 100, 123, 155, 157, 164, 170, 175, 178], "M": [55, 68, 69, 73, 82, 84, 85, 99, 123, 157, 159, 163, 170, 175, 178]}, "dispersion_cm-1": {"(ζ, 0, 0)": {"ζ = 0": [0, 0, 0, 58, 58, 82, 83, 97, 113, 142, 156, 165, 165, 166, 194], "ζ = 1/8*": [23, 23, 43, 60, 65, 81, 83, 96, 112, 142, 157, 164, 166, 168, 192], "ζ = 1/4*": [41, 45, 65, 75, 77, 81, 86, 92, 108, 144, 159, 161, 168, 172, 188], "ζ = 3/8*": [52, 61, 67, 77, 82, 83, 85, 101, 113, 152, 160, 162, 170, 174, 182], "ζ = 1/2": [55, 68, 69, 73, 82, 84, 85, 99, 123, 157, 159, 163, 170, 175, 178]}, "(ζ, ζ, 0)": {"ζ = 0": [0, 0, 0, 58, 58, 82, 83, 97, 113, 142, 156, 165, 165, 166, 194], "ζ = 1/6*": [46, 53, 72, 74, 78, 81, 87, 95, 106, 146, 160, 162, 169, 172, 186], "ζ = 1/4*": [62, 66, 75, 76, 80, 81, 86, 105, 114, 154, 158, 167, 169, 173, 179], "ζ = 1/3*": [72, 73, 73, 74, 74, 77, 94, 113, 113, 157, 157, 167, 167, 174, 178], "ζ = 1/2": [55, 68, 69, 73, 82, 84, 85, 99, 123, 157, 159, 163, 170, 175, 178]}, "(0, 0, ζ)": {"ζ = 0": [0, 0, 0, 58, 58, 82, 82, 97, 128, 156, 156, 165, 165, 166, 182], "ζ = 1/8*": [11, 11, 21, 57, 57, 83, 83, 97, 125, 156, 156, 165, 165, 168, 182], "ζ = 1/4*": [21, 21, 40, 54, 54, 84, 84, 97, 116, 157, 157, 165, 165, 172, 182], "ζ = 3/8*": [29, 29, 50, 50, 58, 84, 84, 96, 105, 158, 158, 164, 164, 175, 180], "ζ = 1/2": [33, 33, 48, 48, 67, 85, 85, 92, 101, 158, 158, 164, 164, 178, 179]}}, "density_of_states": {"bin_width_cm-1": 10, "percent_of_modes": [0, 0, 0, 1, 3, 7, 8, 11, 16, 3, 6, 4, 1, 0, 3, 10, 12, 11, 3, 0]}, "mean_frequency_cm-1": 113, "mean_frequency_by_element_cm-1": {"Ba": 89, "Cd": 94, "As": 145}, "debye_temperature_of_the_mean_frequency_K": 218, "widest_gap_cm-1": 14, "branch_groups": [{"branches": 9, "range_cm-1": [0, 128], "kinetic_energy_percent": {"Cd": 53, "Ba": 32, "As": 15}}, {"branches": 6, "range_cm-1": [142, 194], "kinetic_energy_percent": {"As": 77, "Cd": 20}}], "zero_point_energy_meV_per_atom": 21.1, "vibrational_free_energy_meV_per_atom": {"50 K": 20, "100 K": 13, "200 K": -14, "298 K": -53, "600 K": -216, "1000 K": -493}, "vibrational_entropy_J_per_K_mol_atoms": {"50 K": 6.8, "100 K": 18.0, "200 K": 33.1, "298 K": 42.7, "600 K": 59.9, "1000 K": 72.5}, "isochoric_heat_capacity_J_per_K_mol_atoms": {"50 K": 11.9, "100 K": 19.7, "200 K": 23.4, "298 K": 24.2, "600 K": 24.8, "1000 K": 24.9}, "isochoric_specific_heat_at_298_K_J_per_g_K": 0.237, "mean_on_site_force_constant_N_per_m": {"Ba": 70, "Cd": 68, "As": 101}, "rms_displacement_along_one_axis_at_298_K_Å": {"Ba": 0.098, "Cd": 0.11, "As": 0.095}, "rms_displacement_along_one_axis_at_0_K_Å": {"Ba": 0.039, "Cd": 0.043, "As": 0.043}, "rms_displacement_by_axis_at_298_K_Å": {"Ba": {"c": 0.1, "perpendicular to c": 0.097}, "Cd": {"c": 0.109, "perpendicular to c": 0.11}, "As": {"c": 0.097, "perpendicular to c": 0.094}}}, "ground_state": {"method": "r²SCAN+rVV10", "program": "dft", "energy_above_hull_meV_per_atom": 0, "magnetic_order": "none"}, "notes_on_the_results": {"notes": ["The zone's boundary is listed only where a wave doubles the cell. The softest mode there has 37% of its kinetic energy on Cd, 33% on Ba and 31% on As, and moves the atoms mostly perpendicular to c.", "The remaining notes are on the crystal's structure and ground state.", "Learned potentials relaxed some other structures of this formula and put them higher, and DFT didn't calculate them, so one may still be lower.", "At its size, the gap in r²SCAN+rVV10 is typically 20 to 40% too narrow, by our tests, and can be under half the real one."]}, "run_times": {"this_property": ["r²SCAN+rVV10 single point (5 atoms, 576 k-points): 15 s on 4 vCPUs (AMD EPYC).", "r²SCAN+rVV10 single point, 22 runs: from 15 s (5 atoms, 576 k-points) to 35 s (10 atoms, 288 k-points) on 16 vCPUs (AMD EPYC), summing to 8.9 min.", "r²SCAN DFPT permittivity and Born charges with their ground state (5 atoms, 320 k-points, 845-point k-mesh for the density and further k-points of its own for the field's response): 3.6 min on 4 vCPUs (Intel Xeon Platinum 8259CL).", "phonopy, phonon spectrum and thermal properties from given force constants (5 atoms): 2 s on 4 vCPUs (AMD EPYC).", "phonopy, phonon density of states from given force constants (5 atoms): 2 s on 4 vCPUs (AMD EPYC).", "phonopy, phonon dispersion from given force constants (5 atoms): 2 s on 4 vCPUs (AMD EPYC).", "Together these used 2.6 vCPU-hours."]}}